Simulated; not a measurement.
{"formula": "LaRhSi2", "space_group": "Cmcm", "property": "phonon-limited electrical resistivity", "method": {"name": "Harmonic phonons and their coupling to the electrons by linear response in r²SCAN, without spin–orbit coupling, and then the Boltzmann equation, whose result our own script scales to the converged plasma energy", "program": "dft", "known_error": "In our tests it gave 0.35 to 1.6 times the measured resistivities of 37 compounds, and typically 0.85 times."}, "notes": ["The mesh of phonons stands for a supercell 13 Å wide. The electrons' smearing of 0.4 eV, with which the phonons were calculated, can hide a weak charge-density wave. For the sums over the Fermi surface, the phonons and their coupling were interpolated onto a much denser mesh.", "The resistivity that is given without an axis is the inverse of the conductivity's mean over directions, the mean free path is a mean too, and the plasma energy a root mean square.", "In our tests on 20 superconductors, λ in r²SCAN was typically 1.5 times the value inferred from experiment."], "caution": "Some of these results are doubtful; see the notes after them.", "structure": {"cell": {"a": 4.339, "b": 16.95, "c": 4.205}, "sites": [["La", "4c", 0, 0.1058, 0.25], ["Rh", "4c", 0, 0.3192, 0.25], ["Si", "4c", 0, 0.4598, 0.25], ["Si", "4c", 0, 0.7505, 0.25]], "relaxed_in": "r²SCAN", "starting_structure": "a calculated one from the Open Quantum Materials Database"}, "values": {"resistivity_300K_microohm_cm": 38, "resistivity_by_axis_300K_microohm_cm": {"a": 32, "b": 110, "c": 25}, "resistivity_rise_300K_percent_per_K": 0.37, "resistivity_77K_microohm_cm": 6.0, "resistivity_of_8nm_wire_along_best_of_three_axes_300K_microohm_cm": 33, "current_weighted_mean_free_path_300K_nm": 3.9, "drude_lifetime_300K_fs": 6.1, "electronic_thermal_conductivity_by_wiedemann_franz_300K_W_per_m_K": 20, "plasma_energy_eV": 4.6, "plasma_energy_by_axis_eV": {"a": 5.0, "b": 2.7, "c": 5.7}, "root_mean_square_fermi_speed_1e6_m_per_s": 0.59, "states_of_both_spins_at_fermi_level_per_eV_per_atom": 0.46, "electron_phonon_coupling_lambda": 0.7, "transport_electron_phonon_coupling": 0.71, "phonon_energy_below_which_half_of_the_transport_coupling_lies_meV": 14, "phonon_energy_below_which_half_of_the_resistivity_at_77K_lies_meV": 11}, "ground_state": {"method": "r²SCAN", "program": "dft", "energy_above_hull_meV_per_atom": 5, "magnetic_order": "none"}, "notes_on_the_results": {"notes": ["In μΩ cm, the resistivity is 1207 times the transport coupling, λ_tr, over the square of the plasma energy in eV, times 0.95 for how fully 300 K excites the phonons, and times 1.00 for the rest: the current favours the states that scatter least, and the bands change within kT of the Fermi level. The rise with temperature and the value at 77 K are by Ziman's formula, which at 77 K lay 10 to 80% above the full Boltzmann equation in our tests.", "The wire is a square one along c, the best of three directions at right angles, whose walls scatter every electron diffusely. Wires in other directions may differ: in our two tests on cubic metals, they gave up to 7% more in NiAl, and about twice as much in ReO₃.", "The mean free path isn't scaled to the converged plasma energy, and its convergence with the mesh for the Fermi surface wasn't checked. With an eighth of the points on the mesh for the Fermi surface, the resistivity comes out within 1%, and the wire's differs by under 1%. The full mesh's density of states is within 3% of the converged one. The phonons' own mesh wasn't refined. The phonons were calculated directly at none of the wavevectors that would double the primitive cell, so an instability there could be missed."]}, "run_times": {"this_property": ["r²SCAN single point, 2 runs (8 atoms): 6 s (64 k-points) and 16 s (540 k-points) on 4 vCPUs (AMD EPYC).", "r²SCAN relaxation, 2 runs (8 atoms, 4 steps): 7 s (280 k-points) and 12 s (540 k-points) on 16 vCPUs (AMD EPYC).", "r²SCAN DFPT electron–phonon coupling with its ground state, Boltzmann resistivity and Eliashberg equations (8 atoms, 405 k-points, 15-point q-mesh, 7,680-point fine k- and q-mesh): 19 min on 60 vCPUs (Intel Xeon).", "Together these used 19 vCPU-hours."]}}